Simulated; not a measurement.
{"formula": "Ba2SiO4", "space_group": "Pnma", "property": "the gap and the moments in a hybrid functional", "method": {"name": "a hybrid functional, starting from the crystal as relaxed in r²SCAN", "program": "dft", "settings": {"hybrid": "r2SCANh"}, "run_in": "r²SCANh", "as_run": ["The DFT code calculated the crystal as relaxed in r²SCAN, with no atom moved, in r²SCANh, which has 10% exact exchange at every range, with the rest of exchange and correlation from r²SCAN."], "in_general": "Bands and any moments are made self-consistent in the hybrid from the ground state's magnetic order, with atoms held and without spin–orbit coupling. The less a crystal screens, the more exact exchange it needs. In our tests against 125 nonmagnetic solids' measured gaps, HSE06 was mostly nearer where PBE0 gave under 5 eV, which averaged 0.5 too wide. PBE0 was nearer above. Beyond 6.5 eV both fell short. The DFT code gives the levels and the moments, and our own scripts find the band edges among them."}, "notes": ["The DFT code calculated the crystal as relaxed in r²SCAN, with no atom moved, in r²SCANh, which has 10% exact exchange at every range, with the rest of exchange and correlation from r²SCAN."], "values": {"band_gap_by_r²SCANh_in_eV": 6.24}, "structure": {"cell": {"a": 7.521, "b": 5.802, "c": 10.257}, "sites": [["Ba", "4c", 0.0086, 0.25, 0.1943], ["Ba", "4c", 0.3389, 0.25, 0.9155], ["Si", "4c", 0.272, 0.25, 0.5794], ["O", "4c", 0.194, 0.25, 0.4291], ["O", "4c", 0.4886, 0.25, 0.584], ["O", "8d", 0.1929, 0.0189, 0.6499]], "relaxed_in": "r²SCAN", "starting_structure": "a calculated one from the Materials Project"}, "notes_on_the_results": {"notes": ["Band gap (r²SCANh): 6.24 eV, direct, at Γ. r²SCAN's own gap is 5.40 eV, and direct."]}, "run_times": {"this_calculation": ["r²SCANh single point with band energies (28 atoms, 18 k-points, bands at 7 k-points): 3.7 min on 16 vCPUs (AMD EPYC)."]}}